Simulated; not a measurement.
{"formula": "La2Fe5C4", "space_group": "Fmmm", "property": "band gap", "method": {"name": "HSE06, without phonons or spin–orbit coupling", "program": "dft", "known_error": "In our tests HSE06 closed several narrow gaps, of up to 0.3 eV, and an optical one of 0.75 eV. A zero can also be false where the real crystal has a lower symmetry."}, "notes": ["The remaining notes are on the crystal's structure and ground state.", "r²SCAN puts the magnetic metals Cr, Fe and Co too low in energy beside many of their compounds, so one that has been made can seem unstable, most of all where that element is among its competing phases.", "r²SCAN can give a metal moments that are too large, or that the real one lacks, and can choose the wrong order."], "caution": "Some of these results are doubtful; see the notes after them.", "values": {"band_gap_eV": 0.0}, "structure": {"cell": {"a": 4.944, "b": 10.214, "c": 10.258}, "sites": [["La", "8i", 0, 0, 0.349], ["Fe", "4a", 0, 0, 0], ["Fe", "8e", 0.25, 0.25, 0], ["Fe", "8f", 0.25, 0.25, 0.25], ["C", "16m", 0, 0.1586, 0.1323]], "relaxed_in": "r²SCAN", "starting_structure": "a calculated one from the Alexandria database"}, "ground_state": {"method": "r²SCAN", "program": "dft", "energy_above_hull_meV_per_atom": 223, "band_gap_eV": 0.0, "magnetic_order": "ferrimagnetic"}, "notes_on_the_results": {"notes": ["Neither spin has a gap at the Fermi level in HSE06.", "The moments change markedly in HSE06: one on Fe is 2.22 μB, against 1.12 μB in r²SCAN.", "In a metal a hybrid usually overstates the moments of d electrons, so the larger moment needn't be the right one."]}, "run_times": {"this_property": ["HSE06 single point with band energies (11 atoms, 162 k-points, bands at 14 k-points, spin-polarised): 74 s on 16 vCPUs (AMD EPYC).", "HSE06 single point (11 atoms, 162 k-points, spin-polarised): 48 s on 16 vCPUs (AMD EPYC).", "Together these used 33 vCPU-minutes."]}}